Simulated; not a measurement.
{"material": "CoSi₂ on β-Ga₂O₃(001)", "family": "contacts to zinc oxide and gallium oxide", "design": {"semiconductor": "beta-Ga2O3", "face": "(001)", "contact": "CoSi2"}, "name": "CoSi₂ on β-Ga₂O₃(001)", "semiconductor": "beta-Ga2O3", "semiconductor_face": "(001)", "contact": "CoSi2", "contact_structure": "fluorite type", "contact_space_group": "Fm-3m", "spin": "none, so any magnetic order is left out", "terminating_element": null, "segregated_element": null, "method": "Periodic cells of alternating semiconductor and contact, each with two interfaces and its own orientation of the contact, which takes the strain. The learned potential PET-MAD chose each cell's endings and arrangement. The DFT code then relaxed all but the semiconductor's middle in r²SCAN (PAW, 480 eV). A barrier joins r²SCAN's Fermi level to the bulk's HSE06 band edges through the electrostatic potential in that middle. It and the interface energy are means of the cell's two interfaces. The interface energy is against the bulk semiconductor and the strained contact, whose strain energy is the learned potential's, at the chemical potentials given, which are in the middle of any range that is left free, and against the pure element for any added atoms. That with no reservoir has each cell at the potentials that favour it least, of those that the two crystals allow. A relaxation has settled once its forces are under 0.12 eV/Å and the next step promises under 0.03 eV, or once they are under 0.35 eV/Å and two steps have gained under 0.03 eV.", "check_against_measurements": {"summary": "This method failed its comparison with measurements on such contacts. Against published electron barriers of 28 contacts on ZnO and β-Ga₂O₃, it was 0.57 eV off (root mean square), and 0.28 eV too low on average. The difference between two contacts was 0.75 eV off, which is worse than the 0.25 eV of predicting none, as it makes barriers vary with the metal far more than measured ones do. Compounds and interface energies are unchecked. That comparison came before the search was made to favour stoichiometric faces, and a rerun of most of its cases was still worse than predicting none. The calculated gaps of ZnO and β-Ga₂O₃ are only 2.50 and 4.19 eV, against a measured 3.35 (as quoted in Allen's thesis, University of Canterbury, 2008) and 4.88 (as quoted by Mock et al., Physical Review B 96, 245205, 2017), so hole barriers are probably too low. So these values are this method's, and aren't known to be a real contact's.", "properties": {}}, "notes": ["with one cell, the barrier is that of the arrangement found, and another search could give a different one", "every interface is clean and at 0 K; the search lets the outer 3 to 4 Å of each crystal mix, which for a reactive metal can take up most or all of the contact, as that may be only 11 Å thick", "the search is short and can miss the lowest arrangement, and the barriers have no image lowering or band bending", "the k-mesh is shifted to leave out the zone's centre, so states at a band's very edge aren't sampled; a negative barrier means that the Fermi level lies in the band, and its size is rough", "in choosing the cells, any more or less O than a stoichiometric face has was priced at whichever end of the semiconductor's range of chemical potentials favours it least"], "caution": "Some of these results are doubtful; see the notes after them.", "electron_barrier_eV": 0.29, "hole_barrier_eV": 3.9, "hse06_band_gap_eV": 4.19, "interface_energy_J_per_m2": 1.74, "interface_energy_with_no_reservoir_J_per_m2": 1.91, "values_are": "means over the cells", "cells_without_a_result": 0, "barrier_standard_error_eV": 0.27, "barrier_standard_error_is": "from the 0.27 eV by which such a contact's cells usually scatter", "chemical_potentials_against_the_elements_eV": {"Ga": -2.61, "O": -1.74, "Co": -0.62, "Si": -0.31}, "cells": [{"contact_face": "(110)", "contact_strains_percent": [-0.0, -6.8], "area_angstrom2": 74.5, "formula": "Co30Ga64O96Si55", "electron_barrier_eV": 0.29, "hole_barrier_eV": 3.9, "interface_energy_J_per_m2": 1.74, "rough_electron_barriers_at_the_semiconductors_upper_and_lower_faces_from_the_field_in_its_middle_eV": [0.47, 0.1], "k_mesh": [4, 2, 1], "largest_force_eV_per_angstrom": 0.082, "relaxation_settled": true, "thickest_mixed_layer_angstrom": 0.0, "contact_atoms": 85, "contact_atoms_over_3.6_angstrom_from_the_semiconductors": 57, "structure_from_the_learned_potential": {"lattice_angstrom": [[-1.519, 6.128, 0.0], [-12.153, 0.0, 0.0], [4.702, 2.553, 36.653]], "species": ["Si", "Si", "Si", "Si", "Si", "Si", "Si", "Co", "Co", "Co", "Co", "Si", "Si", "Co", "Si", "Si", "Co", "Si", "Co", "Co", "Si", "Co", "Si", "Si", "Si", "Co", "O", "O", "O", "O", "Ga", "Ga", "Ga", "Ga", "O", "O", "O", "O", "Ga", "Ga", "Ga", "Ga", "O", "O", "O", "O", "O", "O", "O", "O", "Ga", "Ga", "Ga", "Ga", "O", "O", "O", "O", "Ga", "Ga", "Ga", "Ga", "O", "O", "O", "O", "O", "O", "O", "O", "Ga", "Ga", "Ga", "Ga", "O", "O", "O", "O", "Ga", "Ga", "Ga", "Ga", "O", "O", "O", "O", "O", "O", "O", "O", "Ga", "Ga", "Ga", "Ga", "O", "O", "O", "O", "Ga", "Ga", "Ga", "Ga", "O", "O", "O", "O", "O", "O", "O", "O", "Ga", "Ga", "Ga", "Ga", "O", "O", "O", "O", "Ga", "Ga", "Ga", "Ga", "O", "O", "O", "O", "O", "O", "O", "O", "Ga", "Ga", "Ga", "Ga", "O", "O", "O", "O", "Ga", "Ga", "Ga", "Ga", "O", "O", "O", "O", "O", "O", "O", "O", "Ga", "Ga", "Ga", "Ga", "O", "O", "O", "O", "Ga", "Ga", "Ga", "Ga", "O", "O", "O", "O", "O", "O", "O", "O", "Ga", "Ga", "Ga", "Ga", "O", "O", "O", "O", "Ga", "Ga", "Ga", "Ga", "O", "O", "O", "O", "Si", "Co", "Si", "Co", "Si", "Si", "Si", "Co", "Co", "Si", "Si", "Co", "Si", "Si", "Co", "Si", "Si", "Si", "Si", "Co", "Co", "Si", "Si", "Co", "Co", "Co", "Co", "Si", "Si", "Si", "Si", "Si", "Si", "Si", "Si", "Co", "Co", "Co", "Co", "Si", "Si", "Si", "Si", "Si", "Si", "Si", "Si", "Co", "Co", "Co", "Co", "Si", "Si", "Si", "Si", "Si", "Si", "Si", "Si"], "cartesian_positions_angstrom": [[-4.692, 3.067, -14.905], [-1.219, 1.315, -14.466], [-12.361, 3.718, -14.472], [-3.431, 5.232, -14.345], [-7.955, 4.534, -14.628], [-8.91, 2.214, -14.573], [-5.564, 0.752, -14.847], [-5.662, 5.072, -14.793], [-2.5, 3.198, -14.31], [-11.161, 1.758, -14.453], [-7.727, 0.275, -14.57], [-11.424, 5.981, -14.328], [-10.477, 3.008, -12.735], [-0.663, 2.518, -12.628], [-6.225, 3.704, -12.958], [-2.852, 2.212, -12.02], [-4.804, 1.848, -13.095], [-7.036, 1.435, -12.723], [-4.194, 4.172, -12.556], [-8.29, 3.383, -12.684], [-1.847, 4.49, -12.509], [-1.52, 0.245, -12.368], [-9.492, 5.277, -12.544], [-11.437, 0.647, -12.37], [-5.416, 6.078, -12.216], [-11.727, 4.764, -12.117], [-7.413, 0.346, -11.366], [-10.648, 0.274, -10.871], [-4.462, 0.007, -10.626], [-1.503, 0.126, -10.464], [-4.622, 3.54, -10.346], [-7.67, 3.385, -10.392], [-10.684, 3.434, -10.236], [-1.306, 3.43, -10.208], [-6.076, 2.389, -9.938], [-2.989, 2.354, -10.171], [-9.178, 2.393, -9.774], [-12.088, 2.357, -9.603], [-5.994, 0.526, -9.514], [-9.222, 0.578, -9.392], [-2.988, 0.429, -9.36], [-12.201, 0.48, -9.361], [-7.642, 4.739, -8.98], [-10.599, 4.812, -8.931], [-1.454, 4.686, -8.826], [-4.558, 4.629, -8.796], [-7.579, 0.662, -8.247], [-4.531, 0.636, -8.133], [-10.662, 0.617, -8.074], [-1.534, 0.598, -7.993], [-9.096, 4.845, -7.499], [-6.081, 4.807, -7.444], [-3.053, 4.807, -7.387], [-12.155, 4.846, -7.374], [-6.086, 2.911, -7.16], [-3.027, 2.9, -7.21], [-9.114, 2.944, -7.133], [-12.148, 2.968, -7.028], [-7.602, 1.946, -6.82], [-10.631, 1.99, -6.762], [-4.559, 1.964, -6.794], [-1.51, 1.975, -6.744], [-1.534, 5.193, -6.267], [-10.603, 5.212, -6.3], [-7.596, 5.196, -6.317], [-4.579, 5.168, -6.272], [-10.631, 1.457, -5.03], [-7.597, 1.473, -5.06], [-4.555, 1.484, -5.047], [-1.524, 1.468, -5.014], [-1.519, 4.751, -4.484], [-10.634, 4.751, -4.484], [-7.596, 4.751, -4.484], [-4.557, 4.751, -4.484], [-12.153, 3.757, -4.196], [-9.115, 3.757, -4.196], [-6.076, 3.757, -4.196], [-3.038, 3.757, -4.196], [-12.153, 1.848, -3.866], [-9.115, 1.848, -3.866], [-6.076, 1.848, -3.866], [-3.038, 1.848, -3.866], [-1.519, 6.085, -3.178], [-10.634, 6.085, -3.178], [-7.596, 6.085, -3.178], [-4.557, 6.085, -3.178], [-10.634, 2.013, -2.462], [-7.596, 2.013, -2.462], [-4.557, 2.013, -2.462], [-1.519, 2.013, -2.462], [-10.634, 0.123, -1.775], [-7.596, 0.123, -1.775], [-4.557, 0.123, -1.775], [-1.519, 0.123, -1.775], [-12.153, 4.341, -1.445], [-9.115, 4.341, -1.445], [-6.076, 4.341, -1.445], [-3.038, 4.341, -1.445], [-10.634, 3.348, -1.156], [-7.596, 3.348, -1.156], [-4.557, 3.348, -1.156], [-1.519, 3.348, -1.156], [-12.153, 0.476, -0.616], [-9.115, 0.476, -0.616], [-6.076, 0.476, -0.616], [-3.038, 0.476, -0.616], [-10.634, 2.88, 0.616], [-7.596, 2.88, 0.616], [-4.557, 2.88, 0.616], [-1.519, 2.88, 0.616], [-12.153, 0.008, 1.156], [-9.115, 0.008, 1.156], [-6.076, 0.008, 1.156], [-3.038, 0.008, 1.156], [-12.153, 5.143, 1.445], [-9.115, 5.143, 1.445], [-6.076, 5.143, 1.445], [-3.038, 5.143, 1.445], [-12.153, 3.233, 1.775], [-9.115, 3.233, 1.775], [-6.076, 3.233, 1.775], [-3.038, 3.233, 1.775], [-12.153, 1.343, 2.462], [-9.115, 1.343, 2.462], [-6.076, 1.343, 2.462], [-3.038, 1.343, 2.462], [-10.634, 3.399, 3.178], [-7.596, 3.399, 3.178], [-4.557, 3.399, 3.178], [-1.519, 3.399, 3.178], [-10.634, 1.509, 3.866], [-7.596, 1.509, 3.866], [-4.557, 1.509, 3.866], [-1.519, 1.509, 3.866], [-12.153, 5.727, 4.196], [-9.115, 5.727, 4.196], [-6.076, 5.727, 4.196], [-3.038, 5.727, 4.196], [-10.634, 4.734, 4.484], [-7.596, 4.734, 4.484], [-4.557, 4.734, 4.484], [-1.519, 4.734, 4.484], [-12.152, 1.889, 5.027], [-9.123, 1.884, 5.024], [-6.076, 1.893, 5.037], [-3.032, 1.895, 5.044], [-10.623, 4.288, 6.275], [-7.597, 4.267, 6.266], [-4.566, 4.277, 6.296], [-1.518, 4.282, 6.29], [-12.142, 1.355, 6.752], [-9.109, 1.403, 6.772], [-3.047, 1.389, 6.793], [-6.082, 1.417, 6.797], [-4.565, 0.411, 7.06], [-7.597, 0.422, 7.081], [-1.52, 0.408, 7.105], [-10.625, 0.413, 7.129], [-9.096, 4.666, 7.416], [-12.127, 4.646, 7.398], [-6.113, 4.653, 7.431], [-3.056, 4.631, 7.435], [-9.127, 2.756, 8.056], [-12.092, 2.703, 8.08], [-6.126, 2.757, 8.129], [-3.04, 2.719, 8.169], [-7.627, 4.824, 8.85], [-10.713, 4.772, 8.878], [-4.531, 4.731, 8.92], [-1.538, 4.689, 8.874], [-1.425, 2.759, 9.282], [-10.559, 2.868, 9.416], [-4.675, 2.864, 9.473], [-7.679, 2.909, 9.497], [-4.587, 1.004, 9.656], [-7.645, 0.995, 9.766], [-1.529, 0.954, 9.724], [-10.644, 0.996, 9.876], [-6.105, 0.047, 10.267], [-4.602, 6.126, 10.238], [-10.641, 6.097, 10.238], [-1.498, 6.054, 10.173], [-9.162, 3.239, 10.641], [-6.225, 3.323, 10.766], [-12.317, 3.049, 10.807], [-3.55, 2.788, 11.268], [-6.351, 4.44, 11.984], [-13.061, 4.536, 12.14], [-11.628, 2.669, 12.326], [-9.388, 2.911, 12.506], [-3.164, 3.982, 12.456], [-10.675, 4.926, 12.51], [-3.994, 1.614, 12.538], [-4.58, 5.742, 12.537], [-5.739, 0.273, 12.64], [-0.823, 0.112, 12.453], [-7.977, 0.955, 12.713], [-6.876, 4.286, 14.212], [-5.681, 2.286, 14.298], [-12.581, 5.643, 13.994], [-12.23, 1.423, 14.042], [-1.285, 3.318, 14.1], [-9.931, 1.692, 14.342], [-9.088, 3.918, 14.487], [-2.296, 0.885, 14.344], [-3.44, 2.807, 14.378], [-10.401, 5.833, 14.618], [-4.657, 4.666, 14.524], [-6.602, 0.034, 14.659], [-4.086, 5.89, 16.325], [-6.019, 1.27, 16.42], [-9.525, 2.677, 16.471], [-12.732, 4.55, 15.947], [-3.797, 1.685, 16.342], [-7.266, 3.174, 16.295], [-10.536, 4.652, 16.518], [-0.406, 0.254, 16.07], [-11.728, 2.556, 15.936], [-2.829, 4.001, 16.233], [-6.306, 5.46, 16.326], [-8.2, 0.83, 16.503], [-6.684, 4.318, 18.278], [-10.16, 5.737, 18.481], [-11.871, 1.474, 17.913], [-3.178, 2.864, 18.204], [-6.372, 0.114, 18.37], [-9.667, 1.58, 18.436], [-1.027, 3.329, 17.969], [-4.444, 4.754, 18.255], [-1.969, 0.952, 18.165], [-5.401, 2.42, 18.318], [-8.851, 3.871, 18.364], [-12.377, 5.63, 17.898], [-9.313, 2.672, 20.369], [-12.525, 4.54, 19.83], [-3.827, 5.93, 20.133], [-5.802, 1.273, 20.318], [-10.315, 4.64, 20.405], [-0.151, 0.275, 19.953], [-3.571, 1.698, 20.149], [-7.034, 3.177, 20.252], [-6.058, 5.475, 20.204], [-7.981, 0.812, 20.337], [-11.51, 2.566, 19.856], [-2.631, 4.012, 20.096]]}, "structure_relaxed_in_r2scan": {"lattice_angstrom": [[-1.519, 6.128, 0.0], [-12.153, 0.0, 0.0], [4.672, 2.609, 36.617]], "species": ["Si", "Si", "Si", "Si", "Si", "Si", "Si", "Co", "Co", "Co", "Co", "Si", "Si", "Co", "Si", "Si", "Co", "Si", "Co", "Co", "Si", "Co", "Si", "Si", "Si", "Co", "O", "O", "O", "O", "Ga", "Ga", "Ga", "Ga", "O", "O", "O", "O", "Ga", "Ga", "Ga", "Ga", "O", "O", "O", "O", "O", "O", "O", "O", "Ga", "Ga", "Ga", "Ga", "O", "O", "O", "O", "Ga", "Ga", "Ga", "Ga", "O", "O", "O", "O", "O", "O", "O", "O", "Ga", "Ga", "Ga", "Ga", "O", "O", "O", "O", "Ga", "Ga", "Ga", "Ga", "O", "O", "O", "O", "O", "O", "O", "O", "Ga", "Ga", "Ga", "Ga", "O", "O", "O", "O", "Ga", "Ga", "Ga", "Ga", "O", "O", "O", "O", "O", "O", "O", "O", "Ga", "Ga", "Ga", "Ga", "O", "O", "O", "O", "Ga", "Ga", "Ga", "Ga", "O", "O", "O", "O", "O", "O", "O", "O", "Ga", "Ga", "Ga", "Ga", "O", "O", "O", "O", "Ga", "Ga", "Ga", "Ga", "O", "O", "O", "O", "O", "O", "O", "O", "Ga", "Ga", "Ga", "Ga", "O", "O", "O", "O", "Ga", "Ga", "Ga", "Ga", "O", "O", "O", "O", "O", "O", "O", "O", "Ga", "Ga", "Ga", "Ga", "O", "O", "O", "O", "Ga", "Ga", "Ga", "Ga", "O", "O", "O", "O", "Si", "Co", "Si", "Co", "Si", "Si", "Si", "Co", "Co", "Si", "Si", "Co", "Si", "Si", "Co", "Si", "Si", "Si", "Si", "Co", "Co", "Si", "Si", "Co", "Co", "Co", "Co", "Si", "Si", "Si", "Si", "Si", "Si", "Si", "Si", "Co", "Co", "Co", "Co", "Si", "Si", "Si", "Si", "Si", "Si", "Si", "Si", "Co", "Co", "Co", "Co", "Si", "Si", "Si", "Si", "Si", "Si", "Si", "Si"], "cartesian_positions_angstrom": [[-4.659, 3.045, -14.88], [-1.209, 1.338, -14.398], [-12.36, 3.741, -14.402], [-3.445, 5.262, -14.293], [-7.935, 4.543, -14.619], [-8.894, 2.217, -14.556], [-5.511, 0.73, -14.765], [-5.635, 5.028, -14.844], [-2.483, 3.227, -14.264], [-11.149, 1.782, -14.408], [-7.689, 0.299, -14.515], [-11.393, 5.998, -14.311], [-10.456, 3.041, -12.72], [-0.66, 2.553, -12.535], [-6.24, 3.734, -12.973], [-2.869, 2.213, -12.012], [-4.85, 1.894, -13.024], [-7.053, 1.459, -12.661], [-4.208, 4.198, -12.529], [-8.296, 3.4, -12.66], [-1.864, 4.503, -12.476], [-1.52, 0.26, -12.328], [-9.491, 5.302, -12.528], [-11.432, 0.648, -12.363], [-5.45, 6.118, -12.211], [-11.701, 4.802, -12.136], [-7.445, 0.355, -11.263], [-10.68, 0.273, -10.818], [-4.465, 0.001, -10.595], [-1.506, 0.137, -10.422], [-4.627, 3.522, -10.33], [-7.681, 3.385, -10.385], [-10.671, 3.423, -10.238], [-1.316, 3.398, -10.199], [-6.09, 2.398, -9.883], [-3.011, 2.342, -10.122], [-9.173, 2.398, -9.717], [-12.077, 2.37, -9.554], [-6.011, 0.52, -9.536], [-9.206, 0.57, -9.432], [-2.997, 0.43, -9.352], [-12.189, 0.485, -9.364], [-7.637, 4.741, -8.925], [-10.604, 4.81, -8.915], [-1.459, 4.678, -8.805], [-4.556, 4.632, -8.764], [-7.587, 0.661, -8.218], [-4.538, 0.64, -8.108], [-10.645, 0.614, -8.064], [-1.529, 0.605, -7.967], [-9.093, 4.861, -7.498], [-6.089, 4.821, -7.45], [-3.054, 4.821, -7.391], [-12.15, 4.85, -7.392], [-6.09, 2.93, -7.097], [-3.029, 2.916, -7.152], [-9.115, 2.964, -7.075], [-12.142, 2.978, -6.984], [-7.605, 1.95, -6.827], [-10.627, 1.985, -6.775], [-4.563, 1.968, -6.795], [-1.507, 1.983, -6.742], [-1.527, 5.194, -6.253], [-10.605, 5.214, -6.285], [-7.598, 5.209, -6.289], [-4.58, 5.179, -6.253], [-10.631, 1.474, -5.019], [-7.597, 1.488, -5.044], [-4.554, 1.499, -5.028], [-1.522, 1.484, -4.997], [-1.519, 4.751, -4.484], [-10.634, 4.751, -4.484], [-7.596, 4.751, -4.484], [-4.557, 4.751, -4.484], [-12.153, 3.757, -4.196], [-9.115, 3.757, -4.196], [-6.076, 3.757, -4.196], [-3.038, 3.757, -4.196], [-12.153, 1.848, -3.866], [-9.115, 1.848, -3.866], [-6.076, 1.848, -3.866], [-3.038, 1.848, -3.866], [-1.519, 6.085, -3.178], [-10.634, 6.085, -3.178], [-7.596, 6.085, -3.178], [-4.557, 6.085, -3.178], [-10.634, 2.013, -2.462], [-7.596, 2.013, -2.462], [-4.557, 2.013, -2.462], [-1.519, 2.013, -2.462], [-10.634, 0.123, -1.775], [-7.596, 0.123, -1.775], [-4.557, 0.123, -1.775], [-1.519, 0.123, -1.775], [-12.153, 4.341, -1.445], [-9.115, 4.341, -1.445], [-6.076, 4.341, -1.445], [-3.038, 4.341, -1.445], [-10.634, 3.348, -1.156], [-7.596, 3.348, -1.156], [-4.557, 3.348, -1.156], [-1.519, 3.348, -1.156], [-12.153, 0.476, -0.616], [-9.115, 0.476, -0.616], [-6.076, 0.476, -0.616], [-3.038, 0.476, -0.616], [-10.634, 2.88, 0.616], [-7.596, 2.88, 0.616], [-4.557, 2.88, 0.616], [-1.519, 2.88, 0.616], [-12.153, 0.008, 1.156], [-9.115, 0.008, 1.156], [-6.076, 0.008, 1.156], [-3.038, 0.008, 1.156], [-12.153, 5.143, 1.445], [-9.115, 5.143, 1.445], [-6.076, 5.143, 1.445], [-3.038, 5.143, 1.445], [-12.153, 3.233, 1.775], [-9.115, 3.233, 1.775], [-6.076, 3.233, 1.775], [-3.038, 3.233, 1.775], [-12.153, 1.343, 2.462], [-9.115, 1.343, 2.462], [-6.076, 1.343, 2.462], [-3.038, 1.343, 2.462], [-10.634, 3.399, 3.178], [-7.596, 3.399, 3.178], [-4.557, 3.399, 3.178], [-1.519, 3.399, 3.178], [-10.634, 1.509, 3.866], [-7.596, 1.509, 3.866], [-4.557, 1.509, 3.866], [-1.519, 1.509, 3.866], [-12.153, 5.727, 4.196], [-9.115, 5.727, 4.196], [-6.076, 5.727, 4.196], [-3.038, 5.727, 4.196], [-10.634, 4.734, 4.484], [-7.596, 4.734, 4.484], [-4.557, 4.734, 4.484], [-1.519, 4.734, 4.484], [-12.156, 1.866, 5.014], [-9.122, 1.863, 5.007], [-6.075, 1.869, 5.024], [-3.032, 1.866, 5.035], [-10.63, 4.266, 6.249], [-7.597, 4.255, 6.247], [-4.567, 4.265, 6.279], [-1.528, 4.27, 6.272], [-12.152, 1.336, 6.754], [-9.117, 1.38, 6.77], [-3.048, 1.369, 6.804], [-6.084, 1.392, 6.8], [-4.565, 0.386, 7.031], [-7.602, 0.396, 7.029], [-1.524, 0.379, 7.083], [-10.633, 0.382, 7.065], [-9.106, 4.643, 7.42], [-12.132, 4.62, 7.399], [-6.114, 4.629, 7.444], [-3.062, 4.6, 7.453], [-9.136, 2.734, 8.028], [-12.117, 2.686, 8.056], [-6.116, 2.73, 8.114], [-3.034, 2.693, 8.162], [-7.63, 4.802, 8.804], [-10.702, 4.765, 8.82], [-4.533, 4.712, 8.901], [-1.534, 4.668, 8.857], [-1.422, 2.742, 9.307], [-10.575, 2.864, 9.414], [-4.68, 2.839, 9.499], [-7.683, 2.877, 9.475], [-4.599, 0.97, 9.658], [-7.65, 0.97, 9.722], [-1.528, 0.938, 9.744], [-10.64, 0.98, 9.788], [-6.126, 0.008, 10.267], [-4.61, 6.102, 10.27], [-10.651, 6.088, 10.242], [-1.481, 6.047, 10.169], [-9.157, 3.227, 10.594], [-6.235, 3.317, 10.728], [-12.232, 3.035, 10.756], [-3.538, 2.761, 11.232], [-6.357, 4.414, 11.984], [-13.079, 4.564, 12.117], [-11.592, 2.729, 12.32], [-9.359, 2.964, 12.468], [-3.161, 3.959, 12.432], [-10.65, 4.982, 12.452], [-3.988, 1.584, 12.55], [-4.59, 5.703, 12.563], [-5.767, 0.274, 12.615], [-0.855, 0.093, 12.456], [-7.937, 1.046, 12.723], [-6.819, 4.336, 14.211], [-5.671, 2.321, 14.305], [-12.523, 5.666, 13.952], [-12.197, 1.438, 13.992], [-1.283, 3.34, 14.068], [-9.906, 1.738, 14.317], [-9.032, 3.951, 14.47], [-2.266, 0.902, 14.332], [-3.427, 2.804, 14.36], [-10.338, 5.884, 14.592], [-4.623, 4.662, 14.559], [-6.544, 0.074, 14.666], [-4.057, 5.915, 16.313], [-5.996, 1.309, 16.439], [-9.493, 2.722, 16.451], [-12.703, 4.579, 15.909], [-3.788, 1.718, 16.34], [-7.236, 3.214, 16.308], [-10.517, 4.696, 16.491], [-0.391, 0.285, 16.033], [-11.695, 2.584, 15.887], [-2.785, 4.015, 16.207], [-6.276, 5.492, 16.361], [-8.175, 0.866, 16.496], [-6.68, 4.35, 18.3], [-10.144, 5.781, 18.468], [-11.852, 1.514, 17.868], [-3.166, 2.911, 18.197], [-6.371, 0.16, 18.386], [-9.663, 1.629, 18.428], [-1.018, 3.368, 17.929], [-4.452, 4.796, 18.263], [-1.95, 0.993, 18.147], [-5.379, 2.456, 18.34], [-8.839, 3.904, 18.374], [-12.355, 5.664, 17.872], [-9.336, 2.722, 20.373], [-12.527, 4.566, 19.795], [-3.835, 5.987, 20.119], [-5.796, 1.324, 20.326], [-10.326, 4.703, 20.41], [-0.159, 0.308, 19.914], [-3.588, 1.761, 20.156], [-7.058, 3.226, 20.276], [-6.051, 5.529, 20.209], [-7.978, 0.867, 20.344], [-11.509, 2.606, 19.824], [-2.615, 4.061, 20.106]]}}], "notes_on_the_results": {"notes": ["at electron barriers under 0.31 eV the Fermi level is inside r²SCAN's own conduction band, whose electrons may hold the barrier up", "the search could add or remove atoms at the chemical potentials given, as if from a reservoir, and the interface energy includes what that gained; had the two crystals been their only source, with pure elements left over, the same cells would give 1.91 J/m², or less if those elements reacted in turn", "the valence edge is the highest level on the k-mesh, without spin–orbit coupling, so the gap and the hole barrier may be a little over this method's converged values"]}, "run_times": ["structure search with the learned potential PET-MAD, 2 runs (245 to 247 atoms): 1,606 to 1,670 s each on 16 vCPUs (AMD EPYC).", "r²SCAN relaxation (245 atoms): 591 s on 16 vCPUs (AMD EPYC).", "r²SCAN single point (245 atoms): 2,035 s on 16 vCPUs (AMD EPYC)."]}